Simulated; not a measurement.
{"film": "amorphous In–Ga–Zn oxide (In:Ga:Zn = 3:2:1)", "defect": "one H in an oxygen vacancy", "method": "Plane-wave PAW DFT in VASP 6.6.1, with the potentials In_d, Ga_d_GW, Zn, O and H, at 450 eV, in a periodic amorphous cell of about 72 metal atoms, made self-consistent at the one k-point (¼, ¼, ¼). Each run begins with a rough one in PBEsol, which in a charged cell gives a BRMIX warning, as it starts from neutral atoms. Every run is a single point at a structure that r²SCAN relaxed in our DFT code, in a cell that a learned potential had quenched. A defect's structure is a minimum from a search about one site. It needn't be the lowest there, nor its charge the stable one. The cell has one defect for about 100 O, and a uniform background cancels any charge. Its O are matched to the perfect film's by the least movement, which also names any vacant site, and a distance from the defect is from the nearest of that site and its H. r²SCAN and LAK are meta-GGAs, and HSE06 is a screened hybrid. A quadrupole coupling, as NMR sees it, is C_Q = eQV_zz/h, where V_zz is the largest principal value in size of the electric field gradient at the nucleus, with the atoms at rest and no spin. η is that tensor's asymmetry, from 0 to 1, and near 1 the sign of C_Q means little. Q is 2.85783 for ²H, −25.58 for ¹⁷O, 772 for ¹¹⁵In, 107 for ⁷¹Ga and 122 for ⁶⁷Zn, in mb (Pyykkö, Mol. Phys. 116, 1328, 2018), the last good to 8%. The cores are frozen, so their polarisation is left out. The atoms described are any H, any hydroxyl's O, the nearest metal to any H on metal and, where electrons are trapped, the nearby metal or pair of metals whose spheres gain most s electrons in r²SCAN. Beside an H, those must also match the metals that hold the electrons in our DFT code. If that leaves no O or no metal, the most changed one is added, which is that within 4 Å whose 1s level the defect moves most, up or down. In, Ga and Zn count as bonded to O within 2.65, 2.35 and 2.5 Å, and to H within 2.45, 2.2 and 2.25, and H to O within 1.3.", "film's_making": "The film is modelled by 8 cubic, periodic and stoichiometric cells of 174 atoms, with no surface and no hydrogen of their own. A learned potential cooled each from a melt, at 10 K/ps from 1,900 to 700 K, at no pressure. r²SCAN relaxed the cells to zero pressure, though a cube keeps a shear stress of about 1 GPa, and aged them: it put a vacancy (neutral, and +2) or a proton at each O, or a hydride beside each metal atom, relaxed, undid that and relaxed again, and kept any form that was over 0.04 eV lower with no O–O or metal–metal bond. A wider search can still find lower ones. A sputtered or ALD film isn't made so, and its structure may differ.", "known_errors": "Against PySCF's r²SCAN with all electrons in 11 small molecules, the gradients at In, Ga and Zn were on average 10 to 12% too small with the usual potentials, and 2 to 4% with semicore ones, which free the next s and p shells. With either they were about 4% too small at O, and 3% too large at H. In four cells of amorphous InGaZnO₄, semicore potentials raised In's by 10%, Ga's by 9% and Zn's by 4%. No value here is corrected for that. In five defects' cells with the usual potentials, a cutoff of 600 eV or four k-points moved an element's in r²SCAN by under 1% on average. No larger cell was tried, and no second code has repeated a film.", "lab_check": "Against seven measured couplings of Zn, Ga and O in crystalline oxides and hydroxides, r²SCAN's median miss was 20%, which misses our bar of 15%, LAK's 20% and HSE06's 18%. r²SCAN's were 20 to 26% too small at three Ga, 43% at the one Zn, and up to 17% too large at three O. With semicore potentials, which we tried afterwards, its median miss was 18%. We found none at In or H, or in a film.", "series": "Quadrupole couplings: single H atoms in oxygen vacancies in amorphous In–Ga–Zn oxide (In:Ga:Zn = 3:2:1)", "cell": {"name": "cell 5, site 73", "atoms_with_no_defect": "In36 Ga24 Zn12 O102", "side_Å": 12.98, "film's_density_g/cm³": 6.15}, "charge": "+1", "hydrogen_is": "H on metal", "metals_about_the_vacant_site_in_the_perfect_film": "In2Ga", "atoms_within_4_Å_of_the_defect_or_described_below,_by_their_numbers_in_this_cell,_xyz_in_Å": "the vacant site: 0.06 -0.25 -0.14; H 173: 0.00 0.00 0.00; In 27: 0.30 1.18 -1.42; In 1: -0.66 -0.12 1.85; O 96: -2.42 -0.41 0.69; O 117: 1.93 1.90 -0.11; Ga 42: 1.60 -1.80 -1.79; O 76: 1.99 -0.05 -2.14; O 92: 1.80 -2.46 -0.11; O 163: 1.48 -0.58 2.44; O 145: -0.51 -2.31 2.03; Ga 53: 1.32 -2.33 1.73; O 168: -1.61 2.17 -1.50; O 88: -0.69 0.34 -3.12; O 124: 0.17 1.97 2.47; O 141: 0.10 -2.44 -2.60; Ga 40: -1.38 -1.37 -2.99; In 2: 2.20 1.58 2.06; In 4: -3.03 1.55 -0.21; Zn 62: -2.75 -2.28 -0.07; O 159: -2.75 -1.94 -1.96; In 12: 3.67 0.75 -0.92; O 136: 0.84 3.07 -2.35; O 110: -2.03 0.64 3.35", "nuclei": [{"nucleus": "²H of atom 173", "is": "an H on metal", "neighbours_(and_how_many_O_each_metal_has)": "In at 1.87 Å (5 O), In at 1.97 Å (5 O); nearest O at 2.55 and 2.71 Å", "C_Q_MHz": {"r²SCAN": 0.06, "LAK": 0.063, "HSE06": 0.062}, "η": {"r²SCAN": 0.18, "LAK": 0.18, "HSE06": 0.19}}, {"nucleus": "¹⁷O of atom 141", "is": "the most changed O within 4 Å", "neighbours_(and_how_many_O_each_metal_has)": "Ga at 1.81 Å (4 O), Ga at 1.87 Å (4 O), Ga at 1.99 Å (5 O)", "from_the_defect_Å": 3.29, "in_the_perfect_film": "Ga at 1.83 Å (4 O), Ga at 1.88 Å (5 O), Ga at 1.89 Å (4 O)", "moved_from_there_Å": 0.32, "in_the_perfect_film_in_r²SCAN": {"C_Q_MHz": 5.18, "η": 0.18}, "C_Q_MHz": {"r²SCAN": 5.19, "LAK": 4.85, "HSE06": 5.34}, "η": {"r²SCAN": 0.42, "LAK": 0.42, "HSE06": 0.43}}, {"nucleus": "¹¹⁵In of atom 27", "is": "the nearest metal to an H on metal", "neighbours": "O at 2.14, 2.15, 2.17, 2.21 and 2.21 Å; H at 1.87 Å; nearest metal Ga at 3.08 Å", "from_the_defect_Å": 1.87, "in_the_perfect_film": "O at 2.08, 2.12, 2.13, 2.18, 2.20 and 2.31 Å; nearest metal Ga at 2.87 Å", "moved_from_there_Å": 0.15, "in_the_perfect_film_in_r²SCAN": {"C_Q_MHz": 232, "η": 0.48}, "C_Q_MHz": {"r²SCAN": 121, "LAK": 120, "HSE06": 125}, "η": {"r²SCAN": 0.91, "LAK": 0.91, "HSE06": 0.94}}], "other_atoms_within_4_Å": {"columns": "the atom (and its neighbours), its distance from the defect in Å, C_Q in MHz in the perfect film in r²SCAN, the same here in r²SCAN, LAK and HSE06, and η here in r²SCAN", "rows": ["In 1 (5 O and 1 H, was 6 O) 1.97 131 132 130 140 0.54", "O 96 (In3Zn) 2.55 -2.40 -2.19 -2.14 2.18 0.94", "O 117 (In3Ga) 2.71 -1.49 -1.15 -1.13 -1.19 0.92", "Ga 42 (4 O) 2.74 13.4 23.5 23.6 24.2 0.12", "O 76 (In3Ga) 2.79 -1.92 -1.51 -1.46 -1.54 0.39", "O 92 (InGa2) 2.81 5.51 5.92 5.50 6.18 0.59", "O 163 (In3Ga) 2.92 3.12 3.16 2.88 3.39 0.42", "O 145 (In2Ga) 3.05 4.34 4.54 4.16 4.80 0.58", "Ga 53 (4 O) 3.07 -20.5 -21.5 -21.4 -22.5 0.24", "O 168 (In2Ga) 3.09 5.11 4.78 4.49 4.98 0.35", "O 88 (In2Ga) 3.13 2.85 3.69 3.42 3.89 0.52", "O 124 (In4) 3.16 1.31 1.34 -1.23 1.51 0.86", "Ga 40 (4 O) 3.38 22.0 19.7 19.6 20.4 0.93", "In 2 (6 O) 3.40 -248 -208 -206 -217 0.40", "In 4 (6 O) 3.40 -286 -281 -278 -295 0.74", "Zn 62 (4 O) 3.46 22.8 22.8 23.2 23.1 0.30", "O 159 (GaZn2) 3.74 5.41 5.52 5.06 5.73 0.57", "In 12 (6 O) 3.83 -153 -133 -132 -139 0.32", "O 136 (In2Ga2) 3.96 -1.94 -2.19 -2.11 -2.24 0.66", "O 110 (In2GaZn) 3.97 -2.90 -2.76 -2.78 -2.75 0.55"]}, "run_times": ["r²SCAN ground state, with core levels and field gradients, in VASP, 2 runs (174 atoms): 596 to 653 s each on 16 vCPUs (AMD EPYC, Intel Xeon).", "LAK ground state, with core levels and field gradients, in VASP (174 atoms): 671 s on 16 vCPUs (Intel Xeon).", "HSE06 ground state, with core levels and field gradients, in VASP (174 atoms): 4,375 s on 16 vCPUs (AMD EPYC)."]}